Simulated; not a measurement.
{"material": "amorphous Al₅₀Si₂₄Zr₁₄Hf₁₂ oxynitride with 9% N", "family": "amorphous high-κ oxides", "design": {"base": "Al", "second": "Hf", "second_percent": 12, "third": "Zr", "third_percent": 14, "fourth": "Si", "fourth_percent": 24, "nitrogen": 9}, "nominal_atomic_percent": {"Al": 18.69, "Hf": 4.49, "N": 5.64, "O": 56.98, "Si": 8.97, "Zr": 5.23}, "method": "One cell of this glass, which learned potentials quenched from the melt and DFT then relaxed. One cell's values scatter about the glass's. Springs kept the hot anions from pairing. So fast a quench leaves more disorder than a real glass has, and the composition may really crystallise or unmix. VASP then calculated the cells in r²SCAN+rVV10 at one k-point, without spin. A cell counts as relaxed if no force is over 0.15 eV/Å. A learned potential proposes how the ions follow a strain or a field, and directions in which it slides are pinned. That can leave one cell's modulus a fifth too high. The moduli are Voigt's averages, an upper bound. Neighbours are counted within 1.32 times the cation's usual distance to its three nearest anions, and their means are over the cations. The mean bond length averages each kind of bond's median. The formation energy is from the elements' crystals and molecules, whose runs had their own cutoff and k-meshes, with no correction. The electrons' responses are plain r²SCAN's. The spectrum is of independent electrons on a finer mesh, with the empty bands raised by HSE06's shift. Tauc's line is fitted where α is 30,000 to 200,000 per cm, and no gap is given where it ends well below the cells' lowest transitions. The index is at 633 nm, from ε∞ in a finite field, with that spectrum's dispersion.", "check_against_measurements": {"summary": "Against measurements on dense films and bulk glasses of oxides and oxynitrides, this method's mean error, and its root-mean-square error in a change, were: density 1% low and 5% (45 cases); Young's modulus 18% low and 21% (29 cases); index 1% high and 3% (34 cases); dielectric constant κ 3% low and 37% (76 cases); Tauc gap 13% low and 23% (31 cases, and 1 with no value). Over amorphous materials of all sorts, they were 1% high and 2% for 50 bond lengths, and 1% high and 13% for 53 coordination numbers. No formation energy or thermal conductivity was compared.", "properties": {"density": {"bar": "met", "least_change_taken_as_resolved": "12%"}, "Young's modulus": {"bar": "missed, with an error in a change of 21% (23% among films), against a bar of 11% and 64% for predicting no change", "least_change_taken_as_resolved": "26%"}, "refractive index": {"bar": "missed, with an error in a change of 4.1% among films, against a bar of 3.5% and 19% for predicting no change", "least_change_taken_as_resolved": "7%"}, "dielectric constant κ": {"bar": "missed, with an error in a change of 37% (45% among films), against a bar of 15% and 90% for predicting no change", "least_change_taken_as_resolved": "57%"}, "Tauc gap": {"bar": "missed, with an error in a change of 23%, against a bar of 9% and 39% for predicting no change", "least_change_taken_as_resolved": "26%"}, "mean bond length": {"bar": "missed, with an error in a change of 2.7% among films, against a bar of 2% and 22% for predicting no change", "least_change_taken_as_resolved": "4%"}, "mean coordination number": {"bar": "missed, with an error in a change of 13% (15% among films), against a bar of 10% and 69% for predicting no change", "least_change_taken_as_resolved": "17%"}}}, "atoms_in_the_cell": {"Al": 18, "Hf": 4, "N": 6, "O": 56, "Si": 9, "Zr": 6}, "density_g_per_cm3": 3.989, "youngs_modulus_gpa": 116.68, "mean_coordination": 4.486, "mean_bond_length_angstrom": 1.868, "formation_energy_ev_per_atom": -3.05, "static_dielectric_constant": 9.245, "refractive_index": 1.796, "tauc_gap_ev": 4.359, "bulk_modulus_gpa": 94.694, "shear_modulus_gpa": 45.063, "electronic_dielectric_constant": 3.147, "hse06_gap_between_levels_at_gamma_ev": 4.661, "failures": [], "structure_from_the_learned_potential": {"cubic_cell_side_angstrom": 10.761, "positions_angstrom": {"Al": [[10.209, 7.959, 5.967], [5.706, 10.057, 8.46], [3.289, 6.123, 3.11], [7.569, 6.522, 5.958], [9.635, 0.055, 1.023], [5.604, 4.209, 6.025], [7.856, 10.485, 6.359], [1.056, 5.085, 4.16], [9.791, 5.21, 1.654], [0.771, 1.707, 10.215], [10.417, 5.264, 7.026], [8.463, 4.216, 4.163], [6.611, 2.894, 2.24], [5.42, 8.78, 1.168], [8.689, 1.12, 3.857], [2.784, 3.362, 8.999], [3.582, 8.477, 9.348], [1.78, 4.522, 0.992]], "Hf": [[2.875, 6.101, 6.937], [3.034, 1.699, 5.504], [4.178, 5.754, 10.624], [4.032, 3.372, 3.161]], "N": [[3.463, 4.868, 1.696], [9.783, 3.483, 6.98], [6.956, 7.691, 4.639], [5.273, 1.766, 2.517], [2.239, 0.035, 6.652], [7.795, 7.953, 2.035]], "O": [[4.289, 0.048, 4.579], [0.624, 4.698, 2.34], [6.093, 3.395, 7.448], [8.393, 1.065, 7.321], [1.011, 5.69, 5.881], [2.679, 2.027, 3.616], [10.237, 4.058, 4.509], [0.503, 0.671, 0.828], [6.733, 9.517, 0.277], [5.925, 4.419, 2.887], [7.552, 10.757, 4.609], [3.899, 10.041, 8.525], [4.607, 3.009, 5.175], [1.77, 8.712, 9.787], [4.58, 7.158, 3.688], [2.824, 4.814, 4.225], [5.566, 8.337, 9.026], [3.283, 0.042, 1.976], [4.61, 5.609, 6.29], [1.677, 3.194, 10.47], [7.203, 4.862, 5.28], [8.173, 2.967, 9.183], [1.01, 8.291, 6.663], [5.931, 0.895, 9.114], [8.494, 5.368, 2.852], [8.024, 2.674, 3.342], [10.315, 8.088, 4.101], [3.334, 1.986, 7.948], [5.932, 5.718, 9.641], [9.334, 6.421, 6.109], [2.301, 4.537, 7.885], [1.688, 6.852, 3.426], [3.451, 6.823, 8.803], [1.384, 2.744, 5.807], [3.882, 8.871, 0.302], [9.427, 9.313, 0.167], [7.044, 6.781, 7.527], [10.658, 6.172, 8.484], [3.51, 8.328, 6.084], [2.049, 0.606, 9.623], [6.241, 9.848, 6.784], [9.226, 10.644, 2.719], [6.946, 3.259, 0.534], [1.798, 9.361, 4.376], [5.358, 6.953, 1.192], [9.929, 1.499, 4.98], [9.578, 3.876, 0.548], [10.388, 1.748, 8.972], [8.99, 9.176, 6.04], [1.944, 5.917, 10.673], [7.904, 7.443, 9.946], [5.393, 9.6, 2.789], [10.11, 6.647, 0.801], [4.23, 3.802, 9.895], [8.66, 1.371, 0.53], [1.004, 8.859, 1.894]], "Si": [[10.568, 2.814, 5.618], [2.123, 9.262, 5.988], [8.47, 2.863, 0.055], [6.619, 7.039, 9.021], [8.025, 8.521, 0.414], [9.194, 2.267, 8.028], [2.797, 0.448, 8.18], [1.022, 8.332, 3.393], [4.559, 0.325, 2.939]], "Zr": [[5.97, 2.819, 9.224], [8.416, 8.956, 3.727], [2.088, 10.012, 0.678], [5.15, 8.823, 4.895], [6.552, 6.461, 2.858], [0.444, 7.135, 10.058]]}}, "structure_relaxed_by_dft": {"cubic_cell_side_angstrom": 10.744, "positions_angstrom": {"Al": [[10.189, 7.932, 5.966], [5.706, 10.042, 8.47], [3.288, 6.116, 3.097], [7.559, 6.498, 5.953], [9.619, 0.059, 1.025], [5.6, 4.201, 6.014], [7.837, 10.459, 6.36], [1.053, 5.081, 4.144], [9.776, 5.211, 1.642], [0.763, 1.713, 10.209], [10.412, 5.247, 7.008], [8.455, 4.202, 4.156], [6.601, 2.889, 2.236], [5.407, 8.762, 1.169], [8.671, 1.112, 3.853], [2.777, 3.362, 8.981], [3.577, 8.465, 9.328], [1.772, 4.525, 0.977]], "Hf": [[2.872, 6.099, 6.908], [3.045, 1.69, 5.5], [4.169, 5.763, 10.599], [4.018, 3.363, 3.151]], "N": [[3.455, 4.866, 1.682], [9.764, 3.474, 6.96], [6.95, 7.662, 4.633], [5.269, 1.753, 2.504], [2.224, 0.035, 6.654], [7.789, 7.94, 2.038]], "O": [[4.288, 0.046, 4.589], [0.623, 4.704, 2.329], [6.087, 3.383, 7.433], [8.383, 1.054, 7.313], [1.011, 5.698, 5.857], [2.683, 2.003, 3.609], [10.227, 4.059, 4.5], [0.5, 0.681, 0.838], [6.721, 9.503, 0.279], [5.907, 4.406, 2.888], [7.532, 10.739, 4.612], [3.901, 10.032, 8.519], [4.6, 3.01, 5.164], [1.765, 8.712, 9.756], [4.566, 7.155, 3.681], [2.82, 4.803, 4.207], [5.548, 8.315, 9.025], [3.275, 0.025, 1.987], [4.614, 5.606, 6.271], [1.67, 3.2, 10.451], [7.192, 4.842, 5.268], [8.16, 2.966, 9.161], [0.995, 8.281, 6.669], [5.923, 0.902, 9.121], [8.48, 5.347, 2.838], [8.006, 2.665, 3.342], [10.298, 8.066, 4.102], [3.337, 1.989, 7.932], [5.93, 5.687, 9.624], [9.317, 6.395, 6.095], [2.297, 4.537, 7.865], [1.69, 6.847, 3.407], [3.446, 6.813, 8.775], [1.394, 2.74, 5.796], [3.863, 8.833, 0.309], [9.414, 9.308, 0.154], [7.033, 6.777, 7.514], [10.648, 6.173, 8.455], [3.493, 8.303, 6.088], [2.054, 0.622, 9.62], [6.231, 9.818, 6.79], [9.206, 10.619, 2.716], [6.936, 3.27, 0.535], [1.797, 9.346, 4.374], [5.354, 6.937, 1.192], [9.923, 1.491, 4.959], [9.572, 3.881, 0.531], [10.377, 1.737, 8.954], [8.974, 9.155, 6.033], [1.942, 5.923, 10.647], [7.892, 7.433, 9.929], [5.39, 9.577, 2.795], [10.087, 6.652, 0.793], [4.214, 3.806, 9.884], [8.645, 1.376, 0.53], [0.975, 8.865, 1.886]], "Si": [[10.561, 2.807, 5.603], [2.114, 9.246, 5.99], [8.455, 2.868, 0.048], [6.606, 7.02, 9.008], [8.018, 8.505, 0.42], [9.182, 2.264, 8.012], [2.794, 0.451, 8.173], [1.016, 8.323, 3.384], [4.556, 0.316, 2.946]], "Zr": [[5.955, 2.832, 9.222], [8.403, 8.941, 3.731], [2.084, 10.003, 0.675], [5.142, 8.792, 4.896], [6.548, 6.444, 2.86], [0.438, 7.145, 10.029]]}}, "run_times": ["melt and quench on the learned potential PET-MAD-S 1.6 (with VASP's single points, to correct its pressure), 6 runs (99 to 104 atoms): 2,924 to 10,960 s each on 4 vCPUs (AMD EPYC, Intel Xeon).", "r²SCAN+rVV10 relaxation in VASP, 6 runs (99 to 104 atoms): 203 to 682 s each on 16 vCPUs (AMD EPYC, Intel Xeon).", "r²SCAN response to a field in VASP, 4 runs (99 to 104 atoms): 760 to 1,823 s each on 16 vCPUs (AMD EPYC, Intel Xeon).", "r²SCAN+rVV10 force constants in VASP, 4 runs (99 to 104 atoms): 438 to 741 s each on 16 vCPUs (AMD EPYC).", "r²SCAN+rVV10 elastic constants in VASP, 6 runs (99 to 104 atoms): 614 to 1,109 s each on 16 vCPUs (AMD EPYC, Intel Xeon).", "HSE06 levels in VASP, 4 runs (99 to 104 atoms): 147 to 191 s each on 16 vCPUs (AMD EPYC).", "r²SCAN optical spectrum in VASP, 4 runs (99 to 104 atoms): 413 to 859 s each on 16 vCPUs (AMD EPYC, Intel Xeon)."]}